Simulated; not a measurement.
{"formula": "Sr3GeN", "space_group": "Pm-3m", "property": "plasma frequency and Fermi velocity", "method": {"name": "r²SCAN+rVV10", "program": "The DFT code and BoltzTraP2 26.3.1", "known_error": "In our tests on 28 metals, its plasma frequencies missed the measured ones by 13% in the median and were mostly too high, most of all in the magnets Fe and FeSn, at 1.7 and 2.6 times the measured."}, "notes": ["BoltzTraP2 interpolated the bands from 70 irreducible k-points. The sums over the Fermi surface are at 300 K, without spin–orbit coupling. The plasma frequency is Drude's, unscreened. All electrons are taken to have one mean free path λ, which isn't calculated. Correlations that make electrons heavier are left out.", "These are the figures of the magnetic order that is given, and can change much with that order."], "caution": "The crystal's structure or ground state is in some doubt; see the notes after the results.", "values": {"plasma_frequency_eV": 2.31, "rms_fermi_velocity_1e5_m_per_s": 2.66, "resistivity_times_mean_free_path_1e-16_ohm_m2": 28.1, "spin_polarisation_of_current_percent": -19}, "structure": {"cell": {"a": 5.128}, "sites": [["Sr", "3c", 0, 0.5, 0.5], ["Ge", "1a", 0, 0, 0], ["N", "1b", 0.5, 0.5, 0.5]], "relaxed_in": "r²SCAN+rVV10", "starting_structure": "a calculated one from the Alexandria database"}, "ground_state": {"method": "r²SCAN+rVV10", "program": "dft", "energy_above_hull_meV_per_atom": 48, "magnetic_order": "ferromagnetic"}, "notes_on_the_results": {"notes": ["The mean plasma frequency is 1.47 eV for the majority spin and 1.78 eV for the minority spin, which add in squares. In these sums the two spins have 0.18 and 0.60 states per eV and atom, with root-mean-square velocities of 3.52 and 2.34 × 10⁵ m/s. With one relaxation time, the current's spin polarisation is 19%, in favour of the minority spin.", "The remaining notes are on the crystal's structure and ground state.", "DFT often gives a metal weak moments that the real one lacks, so this one's may not be real."]}, "run_times": {"this_property": ["r²SCAN+rVV10 single point with band energies (5 atoms, 864 k-points, bands at 35 k-points, spin-polarised): 18 s on 4 vCPUs (AMD EPYC).", "r²SCAN+rVV10 single point with band energies, 2 runs (5 atoms, 864 k-points, spin-polarised): 9 s (bands at 70 k-points) and 12 s (bands at 320 k-points) on 16 vCPUs (AMD EPYC).", "BoltzTraP2, band interpolation and Boltzmann transport, 2 runs (5 atoms, 12 bands): 4 s (35 irreducible k-points) and 5 s (70 irreducible k-points) on 4 vCPUs (AMD EPYC).", "Together these used 7.4 vCPU-minutes."]}}